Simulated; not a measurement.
{"material": "amorphous Ge₄₄As₂₀Te₃₆", "family": "selector and phase-change alloys", "design": {"base": "Ge", "second": "As", "second_percent": 20, "third": "Te", "third_percent": 36, "fourth": null, "fourth_percent": 0}, "nominal_atomic_percent": {"As": 20.0, "Ge": 44.0, "Te": 36.0}, "method": "One cell of this glass, which learned potentials quenched from the melt and DFT then relaxed. One cell's values scatter about the glass's. The melts were cooled under a load, which was chosen to bring six trial glasses near their measured densities. So fast a quench leaves more disorder than a real glass has, and the composition may really crystallise or unmix. VASP then calculated the cells in r²SCAN+rVV10 at one k-point, without spin. A cell counts as relaxed if no force is over 0.15 eV/Å. A learned potential proposes how the ions follow a strain or a field, and directions in which it slides are pinned. That can leave one cell's modulus a fifth too high. The moduli are Voigt's averages, an upper bound. Neighbours are counted within 0.4 Å of the sum of their covalent radii but not across four-membered rings, and their means are over the atoms. The mean bond length averages each kind of bond's median. The formation energy is from the elements' crystals and molecules, whose runs had their own cutoff and k-meshes, with no correction. The electrons' responses are plain r²SCAN's. The spectrum is of independent electrons on a finer mesh, with the empty bands raised by HSE06's shift. Tauc's line is fitted where α is 100,000 to 400,000 per cm. The index is at 1550 nm, from that spectrum alone. The index leaves out the defects' absorption, below the Tauc gap or under 0.25 eV in r²SCAN. A nearly gapless cell's index can be a fifth from the others'.", "check_against_measurements": {"summary": "Against measurements on chalcogenide films and glasses, this method's mean error, and its root-mean-square error in a change, were: density 3% low and 4% (32 cases, and 1 with no value); Young's modulus 14% low and 20% (32 cases); index 7% high and 11% (18 cases); dielectric constant κ 4% high and 24% (8 cases, and 2 with no value); Tauc gap 22% low and 29% (27 cases). Over amorphous materials of all sorts, they were 1% high and 2% for 50 bond lengths, and 1% high and 13% for 53 coordination numbers. Between like materials the Tauc gap did no better than predicting no change. There were too few cases to judge dielectric constant κ. No formation energy or thermal conductivity was compared.", "properties": {"density": {"bar": "met", "least_change_taken_as_resolved": "10%"}, "Young's modulus": {"bar": "missed, with an error in a change of 20%, against a bar of 13% and 44% for predicting no change", "least_change_taken_as_resolved": "22%"}, "refractive index": {"bar": "missed, with an error in a change of 11%, against a bar of 3.5% and 22% for predicting no change", "least_change_taken_as_resolved": "13%"}, "mean bond length": {"bar": "missed, with an error in a change of 2.7% among films, against a bar of 2% and 22% for predicting no change", "least_change_taken_as_resolved": "4%"}, "mean coordination number": {"bar": "missed, with an error in a change of 13% (15% among films), against a bar of 10% and 69% for predicting no change", "least_change_taken_as_resolved": "17%"}}, "failed": {"Tauc gap, between like materials": "an error in a change of 29%, against a bar of 9% and 24% for predicting no change"}}, "doubts": ["Its gap in r²SCAN is under 0.25 eV on the spectrum's finer mesh, and defect levels often inflate such a cell's ε∞, which here is 15.9."], "atoms_in_the_cell": {"As": 20, "Ge": 44, "Te": 36}, "density_g_per_cm3": 5.26, "youngs_modulus_gpa": 29.11, "mean_coordination": 3.1, "mean_bond_length_angstrom": 2.596, "formation_energy_ev_per_atom": 0.078, "static_dielectric_constant": 22.565, "refractive_index": 4.348, "tauc_gap_ev": 0.54, "bulk_modulus_gpa": 21.771, "shear_modulus_gpa": 11.396, "electronic_dielectric_constant": 15.9, "hse06_gap_between_levels_at_gamma_ev": 0.619, "failures": [], "structure_from_the_learned_potential": {"cubic_cell_side_angstrom": 14.249, "positions_angstrom": {"As": [[12.574, 3.543, 8.155], [7.383, 4.535, 5.941], [5.966, 13.681, 0.66], [12.496, 7.747, 8.112], [6.726, 2.942, 7.782], [8.769, 12.673, 5.71], [12.575, 11.59, 11.04], [13.791, 5.641, 8.474], [3.88, 3.661, 7.06], [10.683, 8.27, 9.786], [11.988, 9.273, 11.633], [0.56, 2.44, 8.265], [1.102, 2.11, 4.012], [3.788, 5.726, 8.428], [0.627, 5.645, 6.18], [12.173, 1.525, 12.991], [7.2, 13.044, 7.539], [11.258, 9.551, 5.28], [9.672, 10.446, 8.949], [3.243, 1.779, 12.817]], "Ge": [[14.119, 0.224, 7.489], [3.53, 1.466, 3.892], [1.544, 3.339, 6.194], [2.189, 12.765, 1.876], [0.694, 11.211, 10.557], [10.649, 7.394, 6.526], [4.301, 4.475, 10.528], [0.222, 14.237, 4.984], [4.307, 13.79, 2.5], [7.847, 12.939, 3.289], [13.961, 6.004, 3.828], [10.176, 14.019, 13.139], [12.419, 6.461, 13.768], [7.122, 1.614, 0.441], [9.973, 3.81, 0.79], [2.424, 7.177, 6.881], [6.38, 11.097, 13.987], [6.127, 3.746, 1.319], [1.461, 0.1, 12.891], [13.69, 9.555, 1.559], [13.98, 3.194, 13.794], [10.756, 14.085, 5.879], [2.216, 12.066, 12.33], [9.126, 2.664, 8.039], [9.25, 8.117, 0.057], [2.056, 9.561, 7.617], [5.052, 4.862, 5.256], [11.77, 13.924, 8.084], [6.732, 4.819, 11.383], [3.863, 8.021, 12.369], [10.158, 10.977, 2.564], [11.41, 3.236, 11.225], [5.036, 0.128, 12.72], [4.477, 3.671, 3.185], [8.118, 6.6, 7.336], [5.466, 11.365, 6.527], [12.506, 3.412, 5.665], [5.805, 7.314, 8.521], [11.796, 11.588, 8.727], [6.319, 0.838, 6.497], [5.481, 5.164, 13.621], [10.125, 10.103, 13.062], [2.655, 7.451, 2.174], [9.383, 10.435, 6.507]], "Te": [[6.358, 7.51, 11.122], [9.535, 4.603, 12.655], [4.222, 7.324, 4.936], [2.273, 4.759, 2.277], [1.504, 12.023, 4.282], [4.562, 12.301, 11.218], [0.577, 7.618, 0.049], [0.402, 8.565, 3.954], [1.613, 12.84, 8.658], [11.163, 8.411, 1.984], [5.425, 11.742, 3.65], [1.072, 8.715, 9.981], [3.762, 0.399, 6.304], [9.612, 1.18, 1.251], [0.379, 0.186, 0.996], [13.522, 5.003, 11.739], [5.232, 7.549, 0.482], [11.425, 11.951, 0.258], [13.847, 0.726, 11.187], [9.92, 0.739, 9.621], [13.184, 10.759, 6.673], [8.175, 11.557, 12.042], [9.682, 4.992, 8.995], [2.503, 10.705, 0.294], [8.213, 4.945, 2.347], [11.337, 5.675, 4.702], [7.873, 9.805, 1.647], [2.961, 5.38, 12.615], [3.476, 2.009, 10.211], [10.042, 2.318, 5.55], [7.045, 1.194, 4.009], [7.108, 1.599, 12.064], [4.578, 9.692, 8.682], [12.177, 13.784, 3.747], [12.445, 4.375, 1.493], [7.206, 9.358, 5.715]]}}, "structure_relaxed_by_dft": {"cubic_cell_side_angstrom": 14.313, "positions_angstrom": {"As": [[12.665, 3.589, 8.136], [7.384, 4.548, 6.011], [5.978, 13.676, 0.687], [12.624, 7.846, 8.056], [6.725, 2.941, 7.853], [8.795, 12.745, 5.78], [12.603, 11.65, 11.127], [13.834, 5.725, 8.505], [3.883, 3.839, 7.06], [10.78, 8.35, 9.7], [12.006, 9.301, 11.627], [0.591, 2.551, 8.309], [1.099, 2.262, 4.079], [3.57, 5.786, 8.524], [0.612, 5.741, 6.232], [12.202, 1.656, 12.968], [7.223, 13.1, 7.587], [11.546, 9.71, 5.233], [9.739, 10.491, 8.882], [3.248, 1.703, 12.86]], "Ge": [[14.232, 0.292, 7.569], [3.503, 1.51, 3.89], [1.591, 3.463, 6.249], [2.14, 12.811, 1.93], [0.657, 11.276, 10.565], [10.741, 7.588, 6.477], [4.389, 4.372, 10.506], [0.21, 0.118, 5.032], [4.27, 13.86, 2.484], [7.881, 13.008, 3.388], [14.013, 5.918, 3.848], [10.34, 14.181, 13.226], [12.44, 6.454, 13.92], [7.15, 1.538, 0.466], [9.997, 3.816, 0.779], [2.414, 7.327, 6.848], [6.346, 11.101, 14.027], [6.214, 3.719, 1.358], [1.44, 0.039, 12.955], [13.711, 9.577, 1.574], [14.057, 3.19, 13.886], [10.789, 14.187, 5.906], [2.133, 12.025, 12.438], [9.133, 2.727, 8.125], [9.288, 8.113, 0.113], [2.109, 9.732, 7.646], [5.078, 4.94, 5.228], [11.848, 14.014, 8.108], [6.858, 4.778, 11.426], [4.001, 7.943, 12.421], [10.214, 11.012, 2.567], [11.414, 3.302, 11.106], [5.052, 0.042, 12.814], [4.492, 3.696, 3.173], [8.051, 6.681, 7.338], [5.509, 11.36, 6.612], [12.548, 3.433, 5.648], [5.718, 7.187, 8.518], [11.854, 11.684, 8.806], [6.321, 0.833, 6.534], [5.715, 5.16, 13.706], [10.138, 10.099, 13.114], [2.68, 7.516, 2.283], [9.543, 10.475, 6.413]], "Te": [[6.453, 7.426, 11.098], [9.463, 4.534, 12.658], [4.232, 7.42, 4.873], [2.368, 4.822, 2.112], [1.42, 12.141, 4.35], [4.528, 12.216, 11.393], [0.506, 7.638, 0.027], [0.449, 8.508, 3.911], [1.678, 12.963, 8.797], [11.167, 8.412, 2.079], [5.404, 11.87, 3.756], [1.036, 8.812, 9.955], [3.756, 0.453, 6.291], [9.655, 1.167, 1.287], [0.377, 0.196, 1.012], [13.567, 5.016, 11.842], [5.372, 7.551, 0.475], [11.44, 11.953, 0.245], [13.888, 0.69, 11.236], [10.009, 0.78, 9.648], [13.345, 10.937, 6.785], [8.096, 11.385, 12.037], [9.689, 5.095, 9.016], [2.278, 10.706, 0.392], [8.282, 4.943, 2.423], [11.369, 5.733, 4.712], [7.902, 9.891, 1.611], [3.17, 5.264, 12.713], [3.515, 1.899, 10.274], [10.061, 2.373, 5.645], [7.066, 1.182, 4.048], [7.175, 1.432, 12.139], [4.636, 9.617, 8.754], [12.247, 13.905, 3.78], [12.498, 4.291, 1.551], [7.297, 9.395, 5.713]]}}, "run_times": ["melt and quench on a learned NEP in LAMMPS, and an anneal on PET-MAD-S 1.6, 6 runs (100 atoms): 847 to 887 s each on 4 vCPUs (AMD EPYC).", "r²SCAN+rVV10 relaxation in VASP, 6 runs (100 atoms): 517 to 940 s each on 16 vCPUs (AMD EPYC, Intel Xeon).", "r²SCAN response to a field in VASP, 2 runs (100 atoms): 2,679 to 3,767 s each on 16 vCPUs (AMD EPYC).", "r²SCAN+rVV10 force constants in VASP, 2 runs (100 atoms): 417 to 555 s each on 16 vCPUs (AMD EPYC).", "r²SCAN+rVV10 elastic constants in VASP, 6 runs (100 atoms): 581 to 1,498 s each on 16 vCPUs (AMD EPYC, Intel Xeon).", "HSE06 levels in VASP, 4 runs (100 atoms): 205 to 303 s each on 16 vCPUs (AMD EPYC).", "r²SCAN optical spectrum in VASP, 4 runs (100 atoms): 455 to 740 s each on 16 vCPUs (AMD EPYC).", "r²SCAN response to a field in VASP, with no result, 2 runs: 71 to 94 s each on 16 vCPUs (AMD EPYC)."]}